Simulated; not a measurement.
{"formula": "LuNiGa", "space_group": "Pnma", "property": "electric field gradients and quadrupole couplings", "method": {"name": "r²SCAN", "program": "our DFT code", "known_error": "In our tests on 74 crystals, 83 quadrupole couplings of various elements lay typically 10% from the measured ones, and within 25% four times in five, though small ones can be far off."}, "notes": ["The gradients are for atoms at rest. Vzz is the tensor's principal value of largest size. A coupling is the size of eQVzz/h, for the isotope's tabulated quadrupole moment Q (Stone, IAEA, INDC(NDS)-0833, 2021).", "Spin–orbit coupling is left out, which can move the gradients at and beside Lu. In our tests it moved some heavy elements' by next to nothing, and Bi's in Bi₂Se₃ by over half.", "The gradient at Ni is less sure than the known error says. In our repeats of gradients over 0.3 × 10²¹ V/m² that passed our other checks, our DFT code's and VASP's sizes differed by over a quarter at 17 of 48 sites of Ni and 12 of 44 of Ir, against 4% of all others."], "caution": "Some of these results are doubtful; see the notes after them.", "values": {"sites": {"Lu": {"Vzz_1e21_V_per_m2": 6.73, "asymmetry": 0.9, "isotope": "175Lu", "quadrupole_coupling_size_MHz": 568, "highest_NQR_line_MHz": 111}, "Ni": {"Vzz_1e21_V_per_m2": 3.74, "asymmetry": 0.55, "isotope": "61Ni", "quadrupole_coupling_size_MHz": 14.6, "highest_NQR_line_MHz": 7.68}, "Ga": {"Vzz_1e21_V_per_m2": 6.26, "asymmetry": 0.03, "Vzz_axis": "along a (towards a neighbouring Ni)", "isotope": "69Ga", "quadrupole_coupling_size_MHz": 25.9, "highest_NQR_line_MHz": 12.9}}}, "structure": {"cell": {"a": 6.665, "b": 4.203, "c": 7.189}, "sites": [["Lu", "4c", 0.0145, 0.25, 0.1974], ["Ni", "4c", 0.2902, 0.25, 0.9063], ["Ga", "4c", 0.1797, 0.25, 0.5785]], "relaxed_in": "r²SCAN", "starting_structure": "a calculated one from the Materials Project"}, "ground_state": {"method": "r²SCAN", "program": "our DFT code", "energy_above_hull_meV_per_atom": 0, "magnetic_order": "none"}, "notes_on_the_results": {"notes": ["Among the atoms of Ga, Vzz lies along 2 different directions.", "By Löwdin's projections, Ga's p orbital along the axis of Vzz holds 0.82 electrons, and the two across it 0.90 each on average. These counts move charge from anions to cations, so they compare only between sites with like neighbours, and to about 0.03 electron. In our tests an imbalance of under 0.2 electron followed the gradient poorly.", "At Lu and Ni, a coarser mesh of k-points may change the gradient by up to a quarter, or by 0.04 × 10²¹ V/m² where it is small.", "Where the asymmetry is near 1, Vzz's sign and axis say little."]}, "run_times": {"this_property": ["Our DFT code, r²SCAN single point with electric field gradients, 2 runs (12 atoms): 17 s (450 k-points) and 28 s (924 k-points) on 16 vCPUs (AMD EPYC).", "Our DFT code, r²SCAN single point (12 atoms, 450 k-points): 23 s on 16 vCPUs (AMD EPYC).", "Together these used 18 vCPU-minutes."]}}